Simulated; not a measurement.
{"formula": "BaSrCaSeO6", "space_group": "F-43m", "property": "phonon spectrum", "method": {"name": "harmonic phonons by finite displacements in r²SCAN", "program": "The DFT code for the forces and phonopy 4.13 for the interpolation, with our own scripts for the force constants and sums", "known_error": "In our tests of r²SCAN on insulators without moments, the highest optical frequency at Γ, without any longitudinal shift, was typically 1.3% from the measured one (91 crystals) and the entropy at 298 K 1.2% (62), with nine in ten within about 6 and 4%, but one soft polar mode was 30% too low."}, "notes": ["The force constants are from frozen waves at 6 distinct wavevectors, on a superlattice that is at least 16 Å across.", "The LO–TO splitting is from Born charges and ε∞ found by perturbation theory with r²SCAN.", "The sums over the modes are given whether or not the crystal survives to each temperature, and leave out anharmonicity and thermal expansion.", "An instability between the calculated wavevectors could be missed, as could a weak one to a uniform strain.", "The Debye temperature is that of a Debye spectrum with the same mean frequency, and can lie far from the usual one, which rests on the sound waves.", "The dispersion's lines are in the reciprocal axes of the conventional cell, and run from Γ up to the wave that doubles the primitive cell. A point with * is interpolated, which is least sure for the lowest branches, and can make a real mode imaginary. At ζ = 0 the longitudinal modes have their shift for that direction.", "The remaining notes are on the crystal's structure and ground state.", "The gap in r²SCAN is typically 20 to 30% too narrow, by our tests."], "caution": "The crystal's structure or ground state is in some doubt; see the notes after the results.", "structure": {"cell": {"a": 8.111}, "sites": [["Ba", "4a", 0, 0, 0], ["Sr", "4b", 0.5, 0.5, 0.5], ["Ca", "4c", 0.25, 0.25, 0.25], ["Se", "4d", 0.75, 0.75, 0.75], ["O", "24g", 0.5273, 0.25, 0.25]], "relaxed_in": "r²SCAN", "starting_structure": "a calculated one from the Materials Project"}, "values": {"has_imaginary_modes": false, "highest_frequency_cm-1": 745, "optical_frequencies_at_gamma_cm-1": [32, 32, 32, 100, 100, 100, 142, 142, 142, 277, 277, 277, 314, 314, 314, 450, 450, 450, 464, 464, 464, 553, 553, 624, 624, 624, 745], "frequencies_at_zone_boundary_cm-1": {"X": [73, 73, 85, 87, 108, 108, 134, 134, 154, 172, 172, 186, 267, 274, 274, 328, 328, 339, 447, 447, 473, 473, 489, 542, 554, 621, 621, 621, 679, 734], "L": [83, 83, 92, 92, 101, 103, 119, 137, 137, 158, 158, 206, 272, 272, 285, 305, 339, 339, 448, 448, 459, 459, 485, 531, 567, 567, 612, 612, 726, 742]}, "dispersion_cm-1": {"(ζ, 0, 0)": {"ζ = 0": [0, 0, 0, 32, 32, 32, 100, 100, 116, 142, 142, 172, 277, 277, 314, 314, 314, 327, 450, 450, 460, 464, 464, 531, 553, 553, 624, 624, 720, 745], "ζ = 1/2": [57, 57, 64, 97, 97, 103, 114, 121, 121, 142, 142, 206, 277, 277, 281, 322, 322, 327, 448, 448, 469, 469, 475, 528, 554, 581, 622, 622, 707, 742], "ζ = 1": [73, 73, 85, 87, 108, 108, 134, 134, 154, 172, 172, 186, 267, 274, 274, 328, 328, 339, 447, 447, 473, 473, 489, 542, 554, 621, 621, 621, 679, 734]}, "(ζ, ζ, 0)": {"ζ = 0": [0, 0, 0, 32, 32, 32, 100, 100, 116, 142, 142, 172, 277, 277, 314, 314, 314, 327, 450, 450, 460, 464, 464, 531, 553, 553, 624, 624, 720, 745], "ζ = 1/2": [77, 81, 91, 91, 109, 114, 115, 128, 143, 151, 160, 195, 270, 274, 285, 318, 328, 340, 447, 448, 459, 461, 498, 526, 567, 573, 612, 621, 716, 740], "ζ = 1": [73, 73, 85, 87, 108, 108, 134, 134, 154, 172, 172, 186, 267, 274, 274, 328, 328, 339, 447, 447, 473, 473, 489, 542, 554, 621, 621, 621, 679, 734]}, "(ζ, ζ, ζ)": {"ζ = 0": [0, 0, 0, 32, 32, 32, 100, 100, 116, 142, 142, 172, 277, 277, 314, 314, 314, 327, 450, 450, 460, 464, 464, 531, 553, 553, 624, 624, 720, 745], "ζ = 1/4*": [58, 58, 75, 88, 88, 94, 109, 109, 112, 150, 150, 174, 275, 275, 310, 312, 327, 327, 447, 447, 463, 463, 473, 531, 559, 559, 619, 619, 722, 744], "ζ = 1/2": [83, 83, 92, 92, 101, 103, 119, 137, 137, 158, 158, 206, 272, 272, 285, 305, 339, 339, 448, 448, 459, 459, 485, 531, 567, 567, 612, 612, 726, 742]}}, "density_of_states": {"bin_width_cm-1": 40, "percent_of_modes": [0, 6, 16, 12, 6, 0, 8, 4, 8, 0, 0, 14, 3, 5, 5, 7, 0, 3, 4]}, "mean_frequency_cm-1": 331, "mean_frequency_by_element_cm-1": {"Ba": 117, "Sr": 99, "Ca": 271, "Se": 329, "O": 415}, "debye_temperature_of_the_mean_frequency_K": 634, "widest_gap_cm-1": 104, "branch_groups": [{"branches": 12, "range_cm-1": [0, 210], "kinetic_energy_percent": {"O": 36, "Ba": 24, "Sr": 24, "Se": 12}}, {"branches": 6, "range_cm-1": [264, 341], "kinetic_energy_percent": {"O": 55, "Ca": 42}}, {"branches": 2, "range_cm-1": [445, 450], "kinetic_energy_percent": {"O": 77, "Se": 22}}, {"branches": 3, "range_cm-1": [459, 509], "kinetic_energy_percent": {"O": 77, "Se": 21}}, {"branches": 1, "range_cm-1": [526, 542], "kinetic_energy_percent": {"O": 75, "Se": 23}}, {"branches": 4, "range_cm-1": [553, 624], "kinetic_energy_percent": {"O": 97}}, {"branches": 1, "range_cm-1": [679, 726], "kinetic_energy_percent": {"O": 89}}, {"branches": 1, "range_cm-1": [734, 745], "kinetic_energy_percent": {"O": 98}}], "zero_point_energy_meV_per_atom": 61.5, "vibrational_free_energy_meV_per_atom": {"50 K": 61, "100 K": 59, "200 K": 47, "298 K": 28, "600 K": -68, "1000 K": -252}, "vibrational_entropy_J_per_K_mol_atoms": {"50 K": 2.0, "100 K": 6.7, "200 K": 15.4, "298 K": 22.5, "600 K": 37.7, "1000 K": 49.9}, "isochoric_heat_capacity_J_per_K_mol_atoms": {"50 K": 4.4, "100 K": 9.4, "200 K": 15.9, "298 K": 19.6, "600 K": 23.3, "1000 K": 24.3}, "isochoric_specific_heat_at_298_K_J_per_g_K": 0.444, "mean_on_site_force_constant_N_per_m": {"Ba": 127, "Sr": 65, "Ca": 188, "Se": 650, "O": 200}, "rms_displacement_along_one_axis_at_298_K_Å": {"Ba": 0.073, "Sr": 0.106, "Ca": 0.067, "Se": 0.055, "O": 0.106}, "rms_displacement_along_one_axis_at_0_K_Å": {"Ba": 0.034, "Sr": 0.047, "Ca": 0.042, "Se": 0.031, "O": 0.062}}, "ground_state": {"method": "r²SCAN", "program": "dft", "energy_above_hull_meV_per_atom": 10, "magnetic_order": "none"}, "notes_on_the_results": {"notes": ["The optical frequencies at Γ are without the shift of the longitudinal modes, which takes none above the highest.", "The zone's boundary is listed only where a wave doubles the cell. The softest mode there has 85% of its kinetic energy on Sr, and moves the atoms mostly across the wavevector. Sr moves furthest.", "The remaining notes are on the crystal's structure and ground state.", "Learned potentials relaxed some other structures of this formula and put them higher, and DFT didn't calculate them, so one may still be lower."]}, "run_times": {"this_property": ["r²SCAN single point, 7 runs (10 atoms, 128 k-points): 9 to 16 s each on 4 vCPUs (AMD EPYC), summing to 95 s.", "r²SCAN single point, 31 runs: from 8 s (20 atoms, 64 k-points) to 23 s (40 atoms, 32 k-points) on 16 vCPUs (AMD EPYC), summing to 8.2 min.", "r²SCAN DFPT permittivity and Born charges with their ground state (10 atoms, 4×4×4 k-mesh, further k-points of its own for the field's response): 13 s on 4 vCPUs (AMD EPYC).", "phonopy, phonon spectrum and thermal properties from given force constants (10 atoms): 2 s on 4 vCPUs (AMD EPYC).", "phonopy, phonon density of states from given force constants (10 atoms): 2 s on 4 vCPUs (AMD EPYC).", "phonopy, phonon dispersion from given force constants (10 atoms): 2 s on 4 vCPUs (AMD EPYC).", "Together these used 2.3 vCPU-hours."]}}